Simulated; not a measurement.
{"formula": "C7H4CuN4O3", "space_group": "P-1", "property": "relaxed structure and formation energy", "method": {"name": "r²SCAN+rVV10", "program": "dft", "known_error": "On molecular and organic crystals with hydrogen in our tests, none with a Hubbard U, it put 14 formation energies 0.1 eV per atom below their measured enthalpies, and made volumes 5% too small, on average. Its competing phases and elements may have used any of our builds. Put on one zero, their energies agreed within 0.13 meV per atom in nine of ten, but about one magnetic run in fifty ended in another state."}, "notes": ["The hull is built from a list of measured and predicted phases of these elements, in the same method. Most of those were relaxed by a learned potential and then loosely by DFT, which in a few left the potential's cell as it was.", "In our tests the cohesive energies of 22 transition metals missed by 0.4 eV per atom on average, and a compound carries its elements' errors in proportion.", "The formation energy leaves out zero-point energy, which matters with so much hydrogen.", "An organic compound can lie far above the hull and still keep, since its bonds change only over high barriers.", "The groups are judged by their atoms' distances, and leave out bonds to metals.", "A label such as C1 counts that element's sites, in the structure's order.", "The formation energy is relative to fcc Cu, graphite, O₂ molecules, N₂ molecules and H₂ molecules.", "Our list of phases has no other structure of this formula, so none was compared.", "r²SCAN binds monovalent Cu in oxides too weakly against divalent Cu and the metal, by about 0.1 eV for each Cu atom in our test against measurement. So it makes Cu₂O unstable against CuO and Cu, though the real one is stable.", "Without a U, the gap in r²SCAN+rVV10 of a compound with moments on an open d shell can be several times too narrow.", "r²SCAN+rVV10 can choose the wrong magnetic order, or give one to a crystal that really has none."], "caution": "Some of these results are doubtful; see the notes after them.", "structure": {"cell": {"a": 6.629, "b": 8.549, "c": 8.308, "alpha": 112.26, "beta": 96.2, "gamma": 107.62}, "sites": [["Cu", "2i", 0.0923, 0.0737, 0.2385], ["C", "2i", 0.1289, 0.338, 0.8695], ["C", "2i", 0.2458, 0.5741, 0.7768], ["C", "2i", 0.2392, 0.5218, 0.9174], ["C", "2i", 0.2673, 0.4516, 0.2479], ["C", "2i", 0.3658, 0.6578, 0.0949], ["C", "2i", 0.3736, 0.6192, 0.2489], ["C", "2i", 0.4826, 0.2448, 0.5879], ["O", "2i", 0.1276, 0.8823, 0.6221], ["O", "2i", 0.2534, 0.007, 0.0463], ["O", "2i", 0.5225, 0.1824, 0.8838], ["N", "2i", -0.0388, 0.8165, 0.1751], ["N", "2i", 0.1791, 0.3144, 0.2526], ["N", "2i", 0.2552, 0.6207, 0.6626], ["N", "2i", 0.3609, 0.1341, 0.4526], ["H", "2i", 0.1641, 0.7792, 0.6254], ["H", "2i", 0.2654, -0.0124, 0.6772], ["H", "2i", 0.3344, 0.9345, 0.0703], ["H", "2i", 0.3577, 0.1039, 0.0279]], "relaxed_in": "r²SCAN+rVV10", "before_relaxation": {"source": "a calculated one from the Materials Cloud three-dimensional crystals database, as copied in the data set Massive Atomic Diversity", "space_group": "P-1", "cell": {"a": 7.101, "b": 8.424, "c": 8.506, "alpha": 112.29, "beta": 96.77, "gamma": 107.7}, "sites": [["Cu", "2i", 0.1142, 0.0703, 0.2446], ["C", "2i", 0.1131, 0.3417, 0.8704], ["C", "2i", 0.2441, 0.5844, 0.7857], ["C", "2i", 0.2452, 0.5218, 0.9169], ["C", "2i", 0.2706, 0.438, 0.2329], ["C", "2i", 0.3842, 0.6493, 0.0879], ["C", "2i", 0.3917, 0.6031, 0.2342], ["C", "2i", 0.4633, 0.2675, 0.6053], ["O", "2i", 0.1275, 0.9116, 0.6536], ["O", "2i", 0.2906, 0.0163, 0.0697], ["O", "2i", 0.4947, 0.1915, 0.8899], ["N", "2i", 0.0055, 0.808, 0.171], ["N", "2i", 0.1677, 0.306, 0.2432], ["N", "2i", 0.2457, 0.6402, 0.6791], ["N", "2i", 0.3412, 0.164, 0.4716], ["H", "2i", 0.159, 0.8038, 0.6558], ["H", "2i", 0.2561, 0.0216, 0.7254], ["H", "2i", 0.3736, 0.9482, 0.0955], ["H", "2i", 0.3806, 0.1135, 0.0433]]}}, "values": {"formation_energy_eV_per_atom": -0.146, "energy_above_hull_meV_per_atom": 337, "cohesive_energy_eV_per_atom": 5.15, "band_gap_eV": 0.71, "gap_is_direct": false, "least_direct_gap_eV": 0.73, "density_g_per_cm3": 2.11, "volume_Å3_per_atom": 10.58, "magnetic_order": "ferromagnetic", "kind_of_order_is_decided_in_this_method": false, "net_moment_μB_per_formula_unit": 1.0, "covalent_groups_of_non_metals_per_formula_unit": {"C7N4O": 1, "H2O": 2}, "dimensions_of_bonding": 1, "is_polar": false, "nearest_neighbours_Å": {"O–H": 0.98, "C–N": 1.16, "C–O": 1.27, "C–C": 1.39, "Cu–N": 1.92}, "neighbours": {"Cu": "3 N (1 at 1.92, 1 at 1.93 and 1 at 2.16 Å) and 2 O at 1.99 and 2.02 Å [CuN₃O₂ square pyramid]", "C1, C2, C4 and C7": "1 N at 1.16 Å and 1 C at 1.39 to 1.40 Å (N–C–C 178 to 179°)", "C3 and C6": "3 C at 1.39 to 1.44 Å", "C5": "1 O at 1.27 Å and 2 C at 1.44 Å", "O1 and O2": "2 H at 0.98 to 0.99 Å (105 to 107° apart) and 1 Cu at 1.99 to 2.02 Å", "O3": "1 C at 1.27 Å", "N1 and N2": "1 C at 1.16 Å and 1 Cu at 1.92 to 1.93 Å (C–N–Cu 166 to 176°)", "N3": "1 C at 1.16 Å", "N4": "1 C at 1.16 Å and 1 Cu at 2.16 Å (C–N–Cu 145°)", "H1": "1 O at 0.99 Å, facing 1 N at 1.75 Å (O–H···N 171°)", "H2": "1 O at 0.98 Å, facing 1 O at 2.03 Å (O–H···O 155°)", "H3": "1 O at 0.99 Å, facing 1 O at 1.68 Å (O–H···O 178°)", "H4": "1 O at 0.98 Å, facing 1 O at 1.88 Å (O–H···O 151°)"}, "shortest_distances_of_other_pairs_Å": {"Cu–Cu": 3.61}, "lowest_mixture_of_other_formulas": [{"formula": "C3H3O3N3", "space_group": "C2/c", "share_of_atoms": 0.316, "formation_energy_eV_per_atom": -0.711, "structure_is_from": "the Materials Project"}, {"formula": "NH4HCO3", "space_group": "Pccn", "share_of_atoms": 0.263, "formation_energy_eV_per_atom": -0.965, "structure_is_from": "the Materials Project"}, {"formula": "C", "share_of_atoms": 0.263}, {"formula": "N2", "space_group": "P4_2/mnm", "share_of_atoms": 0.105, "formation_energy_eV_per_atom": -0.047, "structure_is_from": "the Materials Project"}, {"formula": "Cu", "share_of_atoms": 0.053}], "energy_above_that_mixture_meV_per_atom": 337}, "notes_on_the_results": {"notes": ["DFT reaches this structure both by itself and after a learned potential has taken the relaxation's first steps. No distortion of lower symmetry was looked for, except any that an order of spins or orbitals brings, so the crystal may be unstable against one.", "The lowest orders that were compared lie within 1 meV per magnetic atom of each other, so in this method the crystal would order only below about 10 K, if at all, unless other pairs of spins couple more strongly.", "The strongest bonds, judged by their lengths, form chains, and the shortest contact between those is O–H at 1.68 Å. Between atoms other than H it is O–O at 2.67 Å.", "The magnetic order is undecided, since the lowest states are too close to rank with confidence.", "The band gap is indirect, from the zone-boundary point k = (0, 0.5, −0.5) to the zone-boundary point k = (0, 0.5, 0). Both edges of the gap belong to the minority spin. The least direct gap within one spin lies at the zone-boundary point k = (0, 0.5, −0.5). Here k is in the reciprocal axes of the conventional cell."]}, "run_times": {"relaxation_and_ground_state": ["The learned potential PET-MAD, first guess at the structure, which DFT may not use (38 atoms): 21 s on 4 vCPUs (Intel Xeon).", "r²SCAN+rVV10 single point, 11 runs (spin-polarised): from 3 s (38 atoms, 36 k-points, light settings) to 4 s (38 atoms, 128 k-points) on one H100 GPU, summing to 39 s.", "r²SCAN+rVV10 single point, 20 runs: from 8 s (38 atoms, 36 k-points, light settings) to 49 s (38 atoms, 36 k-points, spin-polarised) on 16 vCPUs, summing to 6.9 min.", "r²SCAN+rVV10 single point, 3 runs (38 atoms, spin-polarised, light settings): from 22 s (36 k-points) to 2.0 min (48 k-points) on 4 vCPUs, summing to 3.1 min.", "r²SCAN+rVV10 relaxation, 3 runs (38 atoms, spin-polarised): from 4 s (120 k-points, 2 steps) to 9 s (48 k-points, 14 steps) on one H100 GPU, summing to 20 s.", "r²SCAN+rVV10 relaxation, 6 runs (spin-polarised): from 14 s (38 atoms, 48 k-points, 2 steps) to 1.7 min (38 atoms, 48 k-points, 12 steps) on 16 vCPUs, summing to 5.2 min.", "r²SCAN+rVV10 single point with band energies (38 atoms, 120 k-points, bands at 151 k-points, spin-polarised): 50 s on 16 vCPUs (AMD EPYC).", "r²SCAN+rVV10 single point with band energies (38 atoms, 120 k-points, bands at 14 k-points, spin-polarised): 4 s on one H100 GPU.", "Together these used 3.7 vCPU-hours and 63 s of an H100."]}}